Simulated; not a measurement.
{"material": "amorphous SiO₂/largely crystalline HfO₂ with an oxide layer of 75% Lu and 25% Ge", "family": "dipole layers between amorphous silica and largely crystalline hafnia", "design": {"dopant": "Ge", "codopant": "Lu", "share": 75}, "added_cations_1e14_per_cm2": {"Ge": 1.81, "Lu": 5.44}, "method": "Learned potentials made this structure. NEP89 quenched the two films, and PET-MAD relaxed them, and then, with every mass set to 25 u, melted the middle of the stack at 5000 K, held it at 3200 K for 4.5 ps, cooled it to 1400 K in 9 ps and then to 100 K, and relaxed it. r²SCAN at 500 eV (PAW, Γ point, dipole correction) then relaxed it for up to 12 steps, towards 0.12 eV/Å. Atoms tagged 0 stayed where the potentials put them, and those tagged 2 moved as one body. The undoped stacks' and crystalline oxides' values were calculated beforehand in the DFT code, with the same PAW files. A threshold shift is the vacuum step of a blank, which is the same stack with a layer of HfO₂, less this stack's.", "check_against_measurements": "This method missed its check: for six elements, differences between mean shifts were 0.32 V off, where 0.25 was allowed and predicting no change gives 0.44. That supports a large change's direction, and not its size. The other quantities are unchecked. No measured shift was compared for Ge. No measured shift was compared for Lu.", "limits": "There is no silicon channel, gate metal or fixed charge, and the layer was put at the interface by hand. The potentials have no explicit long-range electrostatics. PET-MAD's energies favour large dipoles more than r²SCAN's do, so it probably exaggerates differences between layers. The slab's free faces can set its gap. The melt's height is fixed by an assumed volume for each oxide, which the added thickness mostly repeats.", "note": "This is one small glass. Its step scatters from glass to glass by 0.6 to 1.2 V, depending on the layer, so only the mean of many is a prediction. A state's shares are as the DFT code divides it among the atoms, and another division would give other shares.", "zero_of_the_shifts": "The blank only adds HfO₂ to HfO₂, which should shift nothing, yet its vacuum step lies 0.26 ± 0.05 V from that of the stack with no layer, for an unknown cause. So the zero of these shifts is unsure by about that much, and those from the blank were mostly more negative than the measured ones. This layer's mean shift is negative from the blank and positive from the stack with no layer, so the calculation doesn't show which way it moves a threshold.", "threshold_shift_of_all_cells_V": {"mean": -0.256, "standard_error": 0.082, "cells": 127, "mean_from_the_stack_with_no_layer": 0.015}, "r2SCAN": {"vacuum_step_hafnia_less_silica_eV": -2.071, "slab_gap_eV": 3.558, "highest_filled_state_shares": {"O": 0.88, "Si": 0.03, "Hf": 0.01, "Ge": 0.0, "Lu": 0.08}, "lowest_empty_state_shares": {"O": 0.38, "Si": 0.0, "Hf": 0.62, "Ge": 0.0, "Lu": 0.0}, "threshold_shift_V": 0.176, "largest_force_left_eV_per_angstrom": 0.082, "dopants": {"Ge": {"effective_coordination_number": 3.95, "oxygen_bond_angstrom": 1.767, "share_of_its_oxygens_on_Si": 0.38, "share_of_its_oxygens_on_Hf": 0.25}, "Lu": {"effective_coordination_number": 5.01, "oxygen_bond_angstrom": 2.184, "share_of_its_oxygens_on_Si": 0.44, "share_of_its_oxygens_on_Hf": 0.52}}, "Si_O_Si_bridges": 40, "oxygens_on_one_Si": 16, "O_O_bonds": 0}, "structure_from_the_learned_potentials": {"cell_angstrom": [10.5, 10.5, 29.0], "elements": "O O O O Si Si O Si Si Si Si O O Si O O O O Si O O O Si O O O Si Si O Si Si Si Si O O O O Si O O O Si O Si O O O O Si O O O O O O Si Si O Si O O O O O Si O O O O Si O O Hf O O O O O O O O O O O O O O Hf O Hf O Hf O O Hf O O O O O Hf Hf O Hf O O O O O Hf O Hf Hf Hf O Hf O Hf O Hf O O O O O O Hf Hf Hf O Hf O O O Hf Hf Hf O O O O Hf Hf O Ge Lu O O O O O O Lu O O O Lu Lu O Ge Lu O O O Lu", "tags": "111001101011111101001001001001000101011101111011100000110100111010100101112111121122211222112212121121212222222112221212121211122212112121121112111111111111111111111", "positions_angstrom": [[3.023, 5.745, 12.951], [9.385, 2.878, 16.649], [3.142, 4.436, 18.002], [1.158, 9.436, 7.252], [10.282, 9.322, 8.058], [7.13, 6.841, 12.241], [0.747, 4.93, 13.994], [3.871, 9.848, 6.566], [0.185, 3.79, 16.906], [7.702, 5.45, 6.518], [3.602, 0.333, 9.384], [3.829, 6.869, 10.596], [1.362, 5.991, 10.945], [0.817, 0.027, 15.211], [3.113, 5.249, 15.514], [8.47, 2.716, 12.58], [6.388, 6.367, 6.319], [0.538, 1.006, 11.54], [8.786, 3.986, 8.911], [4.925, 8.612, 6.396], [10.19, 4.67, 9.345], [4.45, 1.598, 8.888], [5.206, 7.167, 7.079], [8.519, 0.822, 10.724], [5.641, 7.363, 8.644], [8.546, 9.056, 5.478], [2.666, 6.71, 11.697], [4.771, 2.083, 7.375], [7.656, 3.997, 5.783], [1.217, 4.75, 9.886], [1.164, 9.407, 5.64], [3.706, 4.853, 7.974], [9.131, 0.048, 5.881], [4.831, 4.942, 9.158], [3.899, 6.18, 7.039], [8.009, 3.406, 10.202], [9.299, 10.493, 7.511], [7.714, 2.149, 11.244], [3.268, 1.945, 11.758], [6.288, 6.278, 13.568], [9.624, 7.906, 7.598], [9.867, 10.444, 11.057], [1.441, 3.042, 16.254], [4.702, 1.077, 11.855], [4.371, 10.381, 10.737], [0.422, 7.996, 5.232], [2.125, 0.952, 9.631], [6.361, 6.289, 10.93], [5.188, 6.379, 9.862], [3.931, 3.467, 7.143], [6.352, 2.299, 7.242], [4.395, 0.877, 6.331], [0.125, 0.099, 5.175], [2.744, 9.601, 5.382], [7.592, 0.264, 14.118], [1.84, 1.807, 10.982], [9.46, 7.758, 5.962], [9.557, 9.495, 12.356], [7.792, 2.586, 6.589], [8.871, 6.288, 5.742], [8.606, 6.239, 12.226], [6.108, 1.87, 11.401], [10.25, 9.351, 15.453], [8.246, 1.367, 5.599], [2.636, 8.478, 13.998], [8.867, 2.793, 7.8], [1.368, 3.363, 10.729], [2.251, 5.004, 8.673], [7.91, 5.144, 8.123], [2.116, 5.694, 14.326], [3.472, 9.816, 8.154], [10.308, 9.579, 9.697], [2.318, 2.037, 17.703], [2.991, 7.71, 18.184], [1.47, 9.46, 23.822], [5.557, 5.983, 19.873], [1.668, 7.279, 14.716], [8.375, 9.43, 20.119], [8.385, 6.071, 20.17], [6.712, 5.961, 23.825], [3.127, 9.42, 20.177], [0.38, 6.06, 19.737], [1.784, 7.709, 22.006], [9.528, 9.464, 23.773], [9.524, 5.969, 23.78], [6.229, 1.121, 18.781], [8.74, 2.449, 20.075], [5.565, 0.712, 23.394], [4.315, 4.219, 21.812], [8.157, 5.965, 22.303], [5.683, 9.353, 19.819], [4.478, 7.706, 19.599], [4.314, 0.712, 21.807], [7.04, 4.214, 22.01], [9.653, 7.756, 19.588], [7.039, 0.713, 22.009], [8.324, 4.344, 18.29], [4.27, 5.972, 23.771], [0.552, 7.851, 17.866], [5.72, 3.9, 18.181], [5.568, 4.213, 23.397], [4.56, 0.578, 19.731], [7.038, 7.714, 22.012], [4.339, 4.346, 19.658], [1.788, 0.712, 22.005], [9.567, 0.713, 21.819], [9.526, 2.463, 23.774], [6.713, 9.464, 23.825], [1.785, 4.216, 22.0], [2.902, 9.461, 22.289], [4.271, 9.464, 23.762], [9.74, 0.59, 19.713], [4.526, 4.107, 16.33], [0.322, 0.711, 23.4], [9.566, 4.216, 21.82], [5.564, 7.713, 23.398], [2.039, 9.938, 14.292], [0.323, 4.212, 23.401], [8.601, 0.545, 18.052], [0.32, 7.71, 23.404], [0.393, 9.337, 19.89], [1.469, 5.958, 23.824], [0.275, 5.442, 16.787], [1.469, 2.465, 23.817], [3.03, 5.936, 20.099], [0.611, 3.688, 18.55], [7.604, 2.443, 17.898], [2.905, 5.963, 22.292], [8.155, 9.463, 22.301], [4.272, 2.464, 23.761], [9.618, 4.384, 19.765], [6.713, 2.463, 23.821], [6.974, 2.17, 16.096], [3.482, 0.301, 18.122], [8.157, 2.463, 22.3], [1.84, 9.514, 18.455], [2.904, 2.465, 22.287], [6.218, 9.807, 16.453], [1.055, 1.056, 19.038], [9.567, 7.71, 21.819], [6.226, 5.665, 16.145], [1.747, 6.065, 18.283], [7.026, 9.556, 18.269], [4.314, 7.712, 21.809], [8.184, 9.261, 13.482], [8.699, 2.026, 14.683], [4.852, 0.597, 13.345], [4.009, 2.215, 16.432], [3.516, 2.438, 19.946], [5.471, 3.686, 14.55], [8.388, 4.446, 14.523], [1.497, 0.276, 16.711], [6.967, 5.971, 18.31], [8.395, 7.796, 17.919], [5.744, 7.736, 17.89], [0.103, 1.278, 14.554], [5.889, 7.857, 15.544], [5.46, 0.921, 15.266], [8.065, 8.024, 14.801], [6.72, 4.891, 14.563], [9.638, 4.588, 12.744], [2.422, 8.162, 12.38], [4.125, 8.328, 14.581], [7.036, 8.458, 12.367], [9.867, 7.48, 16.013]]}, "structure_after_r2SCAN": {"cell_angstrom": [10.5, 10.5, 29.0], "elements": "O O O O Si Si O Si Si Si Si O O Si O O O O Si O O O Si O O O Si Si O Si Si Si Si O O O O Si O O O Si O Si O O O O Si O O O O O O Si Si O Si O O O O O Si O O O O Si O O Hf O O O O O O O O O O O O O O Hf O Hf O Hf O O Hf O O O O O Hf Hf O Hf O O O O O Hf O Hf Hf Hf O Hf O Hf O Hf O O O O O O Hf Hf Hf O Hf O O O Hf Hf Hf O O O O Hf Hf O Ge Lu O O O O O O Lu O O O Lu Lu O Ge Lu O O O Lu", "tags": "111001101011111101001001001001000101011101111011100000110100111010100101112111121122211222112212121121212222222112221212121211122212112121121112111111111111111111111", "positions_angstrom": [[3.083, 5.61, 12.869], [9.48, 2.613, 16.519], [3.248, 4.204, 17.851], [1.158, 9.436, 7.252], [10.282, 9.322, 8.058], [7.208, 6.7, 12.166], [0.794, 4.763, 13.884], [3.871, 9.848, 6.566], [0.284, 3.522, 16.754], [7.702, 5.45, 6.518], [3.59, 0.336, 9.368], [3.888, 6.81, 10.578], [1.383, 5.961, 10.922], [0.836, -0.172, 15.106], [3.168, 5.024, 15.407], [8.473, 2.57, 12.514], [6.388, 6.367, 6.319], [0.512, 0.985, 11.512], [8.786, 3.986, 8.911], [4.925, 8.612, 6.396], [10.186, 4.648, 9.374], [4.45, 1.598, 8.888], [5.206, 7.167, 7.079], [8.501, 0.731, 10.654], [5.641, 7.363, 8.644], [8.546, 9.056, 5.478], [2.717, 6.617, 11.651], [4.771, 2.083, 7.375], [7.656, 3.997, 5.783], [1.225, 4.723, 9.877], [1.164, 9.407, 5.64], [3.706, 4.853, 7.974], [9.131, 0.048, 5.881], [4.856, 4.908, 9.126], [3.899, 6.18, 7.039], [8.019, 3.359, 10.192], [9.299, 10.493, 7.511], [7.698, 2.055, 11.177], [3.256, 1.884, 11.768], [6.352, 6.089, 13.463], [9.624, 7.906, 7.598], [9.868, 10.393, 11.026], [1.548, 2.787, 16.106], [4.692, 1.008, 11.826], [4.348, 10.338, 10.702], [0.422, 7.996, 5.232], [2.116, 0.96, 9.611], [6.449, 6.173, 10.846], [5.24, 6.332, 9.832], [3.931, 3.467, 7.143], [6.352, 2.299, 7.242], [4.395, 0.877, 6.331], [0.125, 0.099, 5.175], [2.744, 9.601, 5.382], [7.613, 0.087, 14.047], [1.831, 1.776, 10.982], [9.46, 7.758, 5.962], [9.592, 9.412, 12.305], [7.792, 2.586, 6.589], [8.871, 6.288, 5.742], [8.693, 6.117, 12.159], [6.098, 1.8, 11.359], [10.275, 9.141, 15.306], [8.246, 1.367, 5.599], [2.687, 8.308, 13.957], [8.867, 2.793, 7.8], [1.368, 3.342, 10.739], [2.251, 5.004, 8.673], [7.91, 5.144, 8.123], [2.172, 5.504, 14.232], [3.472, 9.816, 8.154], [10.337, 9.543, 9.686], [2.394, 1.769, 17.563], [3.085, 7.448, 18.024], [1.566, 9.177, 23.655], [5.643, 5.713, 19.742], [1.722, 7.085, 14.659], [8.472, 9.153, 19.963], [8.482, 5.8, 20.013], [6.809, 5.679, 23.658], [3.219, 9.149, 20.014], [0.474, 5.785, 19.557], [1.881, 7.427, 21.838], [9.624, 9.182, 23.605], [9.621, 5.686, 23.613], [6.324, 0.858, 18.65], [8.836, 2.174, 19.919], [5.662, 0.43, 23.226], [4.411, 3.937, 21.645], [8.253, 5.683, 22.136], [5.77, 9.087, 19.672], [4.569, 7.438, 19.44], [4.411, 0.43, 21.64], [7.137, 3.932, 21.842], [9.754, 7.475, 19.417], [7.136, 0.431, 21.842], [8.423, 4.074, 18.147], [4.367, 5.689, 23.603], [0.641, 7.592, 17.699], [5.814, 3.64, 18.04], [5.665, 3.931, 23.23], [4.644, 0.308, 19.556], [7.135, 7.431, 21.844], [4.431, 4.082, 19.495], [1.884, 0.43, 21.838], [9.663, 0.431, 21.652], [9.623, 2.181, 23.607], [6.81, 9.181, 23.658], [1.882, 3.933, 21.832], [2.999, 9.179, 22.122], [4.368, 9.182, 23.595], [9.838, 0.315, 19.555], [4.608, 3.859, 16.177], [0.419, 0.429, 23.233], [9.662, 3.933, 21.653], [5.661, 7.43, 23.23], [2.097, 9.766, 14.242], [0.419, 3.93, 23.234], [8.694, 0.273, 17.902], [0.416, 7.428, 23.236], [0.481, 9.058, 19.732], [1.565, 5.676, 23.656], [0.363, 5.17, 16.659], [1.566, 2.183, 23.649], [3.113, 5.67, 19.942], [0.714, 3.393, 18.398], [7.693, 2.178, 17.767], [3.002, 5.681, 22.125], [8.251, 9.181, 22.134], [4.368, 2.182, 23.594], [9.722, 4.113, 19.6], [6.81, 2.181, 23.654], [7.026, 1.968, 15.981], [3.575, 0.022, 17.945], [8.253, 2.181, 22.132], [1.922, 9.245, 18.298], [3.0, 2.182, 22.12], [6.312, 9.54, 16.346], [1.164, 0.787, 18.945], [9.664, 7.428, 21.652], [6.301, 5.416, 16.023], [1.856, 5.807, 18.112], [7.131, 9.286, 18.138], [4.411, 7.429, 21.642], [8.245, 9.096, 13.428], [8.744, 1.844, 14.564], [4.855, 0.438, 13.279], [4.098, 1.977, 16.317], [3.61, 2.167, 19.782], [5.54, 3.481, 14.386], [8.478, 4.291, 14.422], [1.502, 0.044, 16.618], [7.059, 5.699, 18.18], [8.483, 7.525, 17.768], [5.827, 7.461, 17.763], [0.145, 1.084, 14.44], [5.954, 7.603, 15.439], [5.538, 0.661, 15.184], [8.126, 7.818, 14.703], [6.796, 4.68, 14.428], [9.697, 4.417, 12.596], [2.458, 8.047, 12.35], [4.17, 8.144, 14.541], [7.088, 8.31, 12.313], [9.964, 7.231, 15.838]]}, "run_times": ["melt and quench of 2 cells with the learned potential PET-MAD, 64 runs (165 atoms): 2,014 to 6,081 s each on 4 vCPUs (AMD EPYC, Intel Xeon).", "r²SCAN relaxation, 128 runs (165 atoms): 111 to 1,196 s each on 16 vCPUs (AMD EPYC, Intel Xeon).", "HSE06 single point, 4 runs (165 atoms): 721 to 975 s each on 16 vCPUs (AMD EPYC, Intel Xeon)."]}